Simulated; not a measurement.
{"formula": "Cs2PdI3Br", "space_group": "Amm2", "property": "orbital make-up of the electronic states", "method": {"name": "r²SCAN+rVV10, with Löwdin's projections of the states", "program": "our DFT code", "known_error": "In our tests on 61 crystals, our DFT code and VASP agreed within 0.05 eV on a centre and 1 point on a share nine times in ten, but another choice of orbitals often changes a share by 10 to 60% of itself, and typically moves a centre by 0.1 eV, or by 0.3 for an early metal's d and 0.7 for a metal's p."}, "notes": ["Our DFT code projects the states on free atoms' orbitals, made orthogonal by Löwdin's method, and our own script averages over energy, so counts and shares are approximate.", "A shell's centre is the mean energy of the middle 80% of its filled states, over all its element's atoms, and its marks are the means around their 10% and 90% points. Its count includes its share of the bonds, so a formally empty shell has one too.", "Energies are from the valence-band top, and states are counted down to −12 eV, or −17 for Cs 5p, I 5p and Br 4p. A shell may have gaps between its marks, so its centre is a mean and needn't be a level. Weight in a distant band can pull a mark far out, and the centre too.", "The shares of the highest filled and the lowest empty state are means over any states that are degenerate with them. Those within 0.3 eV can differ, since a flatter band nearby can outweigh that state.", "The rest of the states lies in shells that aren't named, such as most elements' outer s, or in no orbital, as between the atoms. Most metals' empty p shells aren't projected on, so their neighbours' counts and shares take in part of that weight.", "The empty d shell of Cs isn't projected on, so the other atoms' shares take in part of that weight.", "These states are calculated without spin–orbit coupling, which would split Br 4p, Cs 5p and I 5p.", "The remaining notes are on the crystal's structure and ground state.", "In our tests on compounds of Rh, Ir, Pd, Pt or Au with oxygen or a halogen, the gap in r²SCAN+rVV10 was typically 30 to 50% narrower than HSE06's, which may itself be too wide.", "With spin–orbit coupling a gap in r²SCAN+rVV10 is usually too narrow, so it needn't be nearer the real one than the gap without."], "structure": {"cell": {"a": 5.004, "b": 11.007, "c": 11.812}, "sites": [["Cs", "4d", 0, 0.2348, 0], ["Pd", "2b", 0.5, 0, 0.2501], ["I", "2b", 0.5, 0, 0.4712], ["I", "4e", 0.5, 0.2402, 0.2497], ["Br", "2b", 0.5, 0, 0.0387]], "relaxed_in": "r²SCAN+rVV10", "starting_structure": "a calculated one from the Open Quantum Materials Database"}, "values": {"filled_shells": {"Cs 5p": {"electrons_per_atom": 6.0, "centre_eV": -7.33, "lower_mark_eV": -7.4, "upper_mark_eV": -7.2}, "Pd 4d": {"electrons_per_atom": 9.1, "centre_eV": -1.59, "lower_mark_eV": -3.5, "upper_mark_eV": -0.3}, "I 5p": {"electrons_per_atom": 5.4, "centre_eV": -1.42, "lower_mark_eV": -3.2, "upper_mark_eV": -0.3}, "Br 4p": {"electrons_per_atom": 5.6, "centre_eV": -2.03, "lower_mark_eV": -3.7, "upper_mark_eV": -0.6}}, "shares_within_0.3_eV_of_the_valence_band_top_percent": {"I 5p": 63, "Pd 4d": 30, "Br 4p": 5, "the rest": 2}, "shares_within_0.3_eV_of_the_conduction_band_bottom_percent": {"I 5p": 45, "Pd 4d": 38, "Br 4p": 11, "the rest": 7}, "shares_of_the_highest_filled_state_percent": {"I 5p": 93, "Br 4p": 6}, "shares_of_the_lowest_empty_state_percent": {"I 5p": 43, "Pd 4d": 39, "Br 4p": 11, "the rest": 8}}, "ground_state": {"method": "r²SCAN+rVV10", "program": "our DFT code", "energy_above_hull_meV_per_atom": 43, "magnetic_order": "none"}, "notes_on_the_results": {"notes": ["The highest energy at which Cs 5p holds most of the states is −7.18 eV, and the next band begins 3.25 eV above that."]}, "run_times": {"this_property": ["Our DFT code, r²SCAN+rVV10 single point with density of states (7 atoms, 45 k-points, 539-point k-mesh for the density of states): 38 s on 16 vCPUs (Intel Xeon)."]}}